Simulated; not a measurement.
{"formula": "Zr4Co2Zn5", "space_group": "P2/m", "property": "Bader charges", "method": {"name": "r²SCAN, with Bader's analysis of the density", "program": "our DFT code", "known_error": "In our tests on over 100 crystals, our DFT code's and VASP's mean charges of an element differed by 0.01 e in the median, and by about 0.3 e at most, in perchlorates, where our DFT code's match a calculation with all the electrons."}, "notes": ["Sites are numbered by element in the order of the structure's list, and are given only where an element's atoms differ by 0.05 e or more.", "A Bader charge is not an oxidation state: in a salt it's usually smaller, and in an alloy it also counts how the atoms share the space.", "Our own script averages the atoms' charges, and gives any maximum of the density on a bond between two like atoms of a non-metal or metalloid to those atoms.", "Electrons between the atoms, as in an electride, count as an atom's unless the density has a maximum there.", "The remaining notes are on the crystal's structure and ground state.", "r²SCAN puts the magnetic metals Cr, Fe and Co too low in energy beside many of their compounds, so one that has been made can seem unstable, most of all where that element is among its competing phases.", "r²SCAN can give a metal moments that are too large, or that the real one lacks, and can choose the wrong order."], "values": {"mean_charges_e": {"Zr": 1.34, "Co": -1.26, "Zn": -0.57}, "charges_of_unlike_sites_e": {"Zr1": 1.39, "Zr2": 1.29, "Zn1": -0.48, "Zn2": -0.61, "Zn3": -0.57}, "mean_basin_volumes_Å3": {"Zr": 15.4, "Co": 16.2, "Zn": 18.8}}, "structure": {"cell": {"a": 6.785, "b": 3.163, "c": 8.755, "beta": 93.14}, "sites": [["Zr", "2m", 0.2606, 0, 0.5498], ["Zr", "2m", 0.3451, 0, 0.1381], ["Co", "2n", 0.4364, 0.5, 0.3588], ["Zn", "1b", 0, 0.5, 0], ["Zn", "2n", 0.058, 0.5, 0.3016], ["Zn", "2n", 0.2963, 0.5, 0.8408]], "relaxed_in": "r²SCAN", "starting_structure": "a guess, made by putting other elements into a structure that a learned potential had relaxed, and scaling its cell"}, "ground_state": {"method": "r²SCAN", "program": "our DFT code", "energy_above_hull_meV_per_atom": 100, "magnetic_order": "antiferromagnetic"}, "run_times": {"this_property": ["Our DFT code, r²SCAN single point with Bader charges (22 atoms, 256 k-points, spin-polarised): 2.5 min on 16 vCPUs (AMD EPYC)."]}}